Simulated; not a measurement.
{"formula": "YNiIn", "space_group": "Pnma", "property": "orbital make-up of the electronic states", "method": {"name": "r²SCAN, with Löwdin's projections of the states", "program": "our DFT code", "known_error": "In our tests on 61 crystals, our DFT code and VASP agreed within 0.05 eV on a centre and 1 point on a share nine times in ten, but another choice of orbitals often changes a share by 10 to 60% of itself, and typically moves a centre by 0.1 eV, or by 0.3 for an early metal's d and 0.7 for a metal's p."}, "notes": ["Our DFT code projects the states on free atoms' orbitals, made orthogonal by Löwdin's method, and our own script averages over energy, so counts and shares are approximate.", "A shell's centre is the mean energy of the middle 80% of its filled states, over all its element's atoms, and its marks are the means around their 10% and 90% points. Its count includes its share of the bonds, so a formally empty shell has one too.", "Energies are from the Fermi level, and states are counted down to −12 eV, or −17 for Y 4d, In 5s and In 5p. A shell may have gaps between its marks, so its centre is a mean and needn't be a level. Weight in a distant band can pull a mark far out, and the centre too.", "Densities of states are of both spins, and are converged to about 5%, except beside narrow peaks and in dips. Those at the Fermi level are averaged over about 0.1 eV, so beside a steep edge they take in its tail.", "The rest of the states lies in shells that aren't named, such as most elements' outer s, or in no orbital, as between the atoms. Most metals' empty p shells aren't projected on, so their neighbours' counts and shares take in part of that weight.", "The d shell of Y is wide enough to take in part of the neighbours' states, so its weight in the filled states and at the Fermi level can be too high.", "These states are calculated without spin–orbit coupling, which would split In 5p."], "caution": "The crystal's structure or ground state is in some doubt; see the notes after the results.", "structure": {"cell": {"a": 6.897, "b": 4.386, "c": 7.978}, "sites": [["Y", "4c", 0.0304, 0.25, 0.1797], ["Ni", "4c", 0.2606, 0.25, 0.8821], ["In", "4c", 0.1517, 0.25, 0.5634]], "relaxed_in": "r²SCAN", "starting_structure": "a calculated one from the Alexandria database"}, "values": {"filled_shells": {"Y 4d": {"electrons_per_atom": 2.1, "centre_eV": -2.2, "lower_mark_eV": -5.5, "upper_mark_eV": -0.4}, "Ni 3d": {"electrons_per_atom": 8.9, "centre_eV": -1.77, "lower_mark_eV": -2.5, "upper_mark_eV": -1.1}, "In 5s": {"electrons_per_atom": 1.2, "centre_eV": -6.12, "lower_mark_eV": -8.0, "upper_mark_eV": -2.6}, "In 5p": {"electrons_per_atom": 2.4, "centre_eV": -2.59, "lower_mark_eV": -5.6, "upper_mark_eV": -0.5}}, "states_at_the_fermi_level_per_eV_per_atom": 0.58, "mean_states_per_eV_per_atom_in_ranges_from_the_fermi_level": {"−1.5 to 0 eV": 0.78, "−0.3 to 0 eV": 0.51, "0 to 0.3 eV": 0.6, "0 to 1.5 eV": 0.68}, "shares_at_the_fermi_level_percent": {"Y 4d": 35, "In 5p": 29, "Ni 3d": 23, "In 5s": 2, "the rest": 11}, "states_at_the_fermi_level_per_eV_per_atom_of_its_element": {"Y 4d": 0.61, "Ni 3d": 0.39, "In 5s": 0.035, "In 5p": 0.5}}, "ground_state": {"method": "r²SCAN", "program": "our DFT code", "energy_above_hull_meV_per_atom": 19, "magnetic_order": "none"}, "notes_on_the_results": {"notes": ["Within 1.5 eV of the Fermi level the density of states, per eV and atom and averaged over about 0.1 eV, is highest (2.94) at the lower end of that range. Within 1.5 eV of the Fermi level it is lowest (0.44) at −0.25 eV.", "The remaining notes are on the crystal's structure and ground state.", "Another structure of this formula, one from the Materials Project in space group P-62m, lies 16 meV per atom below the crystal."]}, "run_times": {"this_property": ["Our DFT code, r²SCAN single point with density of states (12 atoms, 200 k-points, 1,350-point k-mesh for the density of states): 44 s on 16 vCPUs (Intel Xeon)."]}}